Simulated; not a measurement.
{"material": "HfO2 with Yb on 12.5% of the cation sites and compensating vacancies on 3.12% of the O sites, stress-free", "series": ["HfO2 with 4 X on cation sites and 2 anion vacancies, in a cell of 32 formula units, stress-free: the element X changes", "Fluorite oxides with 4 Yb on cation sites and 2 anion vacancies, in a cell of 32 formula units, stress-free: the host changes", "HfO2 with 2n Yb on cation sites and n anion vacancies, in a cell of 32 formula units, stress-free: the number n changes"], "method": "Plane-wave PAW DFT in our DFT code, with static nuclei, in a neutral periodic cell of 32 formula units, Hf28Yb4O62. Structures were searched with the learned potential PET-MAD, which also proposed the steps, and relaxed on r²SCAN+rVV10's forces at the k-point (¼, ¼, ¼). Values in r²SCAN, PBEsol and LDA are each relaxed again in that functional, on its own lattice, and HSE06's are single points on the r²SCAN+rVV10 structures. Energies, gaps and charges are taken on four k-points that include Γ, after a search for lower electronic states, which also tries spin in the main method, and in the others if the gap is narrow. A gap is between the last filled and the first empty level there, a defect's included. The smooth cutoff is centred at 570 eV, or 510 eV in HSE06. The cell's edges are free and its angles held, but for the monoclinic phase's own. The polar phase's long axis is a, its polar and spacer layers alternate along b, and its polar axis is c. Space groups are those of the pure oxides. Each phase was tested for a plateau by relaxing its atoms further, towards 0.001 eV/Å, and then its cell if they moved, and any fall of over 0.5 meV per formula unit was kept. The cations are in one fixed quasi-random arrangement. The 4f shell of Yb is held in the core. Coordinations are Hoppe's effective ones, with their weighted bond lengths. PET-MAD tried each compensating vacancy or guest anion on each site in turn, separately in each stress-free phase. With several such vacancies that reaches only a few of their arrangements, so a phase's lowest one may lie several to tens of meV per formula unit under the one that is given. The search for the tetragonal phase leans against forms in which Hf and Zr lose their eighth bond, and of two searches for a sevenfold phase, one that keeps it whole is preferred to one that half collapses. Two cells' levels are lined up by the mean electrostatic potential at their O atoms. There is no vibrational, surface or interface energy.", "known_errors": ["The checks against measurements give mean differences, for r²SCAN+rVV10 unless another method is named. Our marks were set beforehand. A value's is in brackets, and changes between compositions or stresses have to be within 50% of their size, with 80% going the right way.", "The polar phase's lattice constants, against measured ones of HfO2 with Ce, Y or Zr and of ZrO2: 0.6% off on 16 values (mark 1%). This met our marks.", "The HSE06 gap, against a film of Hf0.5Zr0.5O2: 6% too high on 1 value (mark 10%). This met our marks.", "The tetragonal phase's energy over the monoclinic's at 0 K, against the heats of that change in hot HfO2 and ZrO2: 28% too high on 2 values (mark 30%); the change is 98% off. This missed our marks.", "Whether the dopants with which one lab found a high remanent polarisation (Y, La, Sr, Ba, Nd, Sm and Er) favour polar over monoclinic HfO2, at 6.25%, more than those with a low one (Al, Ga, In, Mg, Co and Ni): 42 of 42 pairs go the right way. This met our marks. The order within either group wasn't tested.", "Which way HfO2's phases move with more Y, Sr, Ba, Mg or Ce, against experiment: 5 of 6 go the right way. This met our marks. The wrong one is Mg's.", "Other dopants weren't checked, nor the effects of vacancies or strain.", "VASP's r²SCAN+rVV10 differs by 6% on 23 energies (of 36 meV per formula unit on average).", "In undoped crystals, on 33 energies (of 47 meV per formula unit on average), the differences from the RPA are 6% for r²SCAN+rVV10, 33% for r²SCAN, 13% for PBEsol, 35% for LDA and 50% for HSE06.", "A doped cell's stress-free phases are searched twice, the second time harder. So a lower form may remain.", "Another quasi-random arrangement of the dopants changed 84 energies between phases by 24% on average, and 28 meV per formula unit at most."], "doubts": ["Some of these results are doubtful; see the notes after them."], "energy_over_the_polar_phase_meV_per_formula_unit": {"monoclinic (P2₁/c)": {"r²SCAN+rVV10": -22.5, "r²SCAN": -40.2, "PBEsol": -39.4, "LDA": -26.6, "HSE06": -49.0, "methods_agree_on_the_sign": "yes"}, "antipolar orthorhombic (Pbca)": {"r²SCAN+rVV10": -5.6, "r²SCAN": -3.8, "PBEsol": -3.6, "LDA": -3.4, "HSE06": -2.0, "methods_agree_on_the_sign": "too close to tell"}, "tetragonal (P4₂/nmc)": {"r²SCAN+rVV10": -10.2, "r²SCAN": -4.9, "PBEsol": -8.8, "LDA": -20.7, "HSE06": -7.6, "methods_agree_on_the_sign": "yes"}}, "lowest_of_these": {"r²SCAN+rVV10": "monoclinic", "r²SCAN": "monoclinic", "PBEsol": "monoclinic", "LDA": "monoclinic", "HSE06": "monoclinic"}, "r²SCAN+rVV10_over_the_polar_phase_in_two_other_quasi_random_arrangements_searched_once_meV_per_formula_unit": [{"monoclinic": -32.7, "antipolar": -28.3, "tetragonal": -15.6}, {"monoclinic": -27.5, "antipolar": -11.4, "tetragonal": -3.1}], "changes": {"from": "HfO2, stress-free", "the monoclinic (P2₁/c) phase's energy over the polar phase's, in meV per formula unit": {"r²SCAN+rVV10": 21.7, "r²SCAN": 21.5, "PBEsol": 21.4, "LDA": 23.0, "HSE06": 20.3, "methods_agree_on_the_sign": "yes"}, "the antipolar orthorhombic (Pbca) phase's energy over the polar phase's, in meV per formula unit": {"r²SCAN+rVV10": 14.2, "r²SCAN": 12.2, "PBEsol": 13.1, "LDA": 15.2, "HSE06": 11.4, "methods_agree_on_the_sign": "yes"}, "the tetragonal (P4₂/nmc) phase's energy over the polar phase's, in meV per formula unit": {"r²SCAN+rVV10": -91.5, "r²SCAN": -87.6, "PBEsol": -84.1, "LDA": -89.0, "HSE06": -84.8, "methods_agree_on_the_sign": "yes"}, "the polar phase's gap, in eV": {"r²SCAN+rVV10": -0.7, "r²SCAN": -0.64, "PBEsol": -0.56, "LDA": -0.54, "HSE06": -0.72, "methods_agree_on_the_sign": "yes"}, "the polar phase's last filled and first empty levels, in eV": {"HSE06": [0.03, -0.69]}}, "phases": {"polar orthorhombic (Pca2₁)": {"search": "PET-MAD relaxed 171 starts, of which 168 kept this phase, and r²SCAN+rVV10 refined 18.", "r²SCAN+rVV10": {"a_b_c_A": [5.234, 5.048, 5.098], "volume_per_cation_site_A3": 33.68, "by_element": {"Yb": {"coordination": 6.7, "bond_A": 2.259, "bader_charge_e": 2.22}, "Hf": {"coordination": 6.5, "bond_A": 2.123, "bader_charge_e": 2.72}, "O": {"coordination": 3.4, "bond_A": 2.135, "bader_charge_e": -1.37}}, "mean_anion_shifts_from_fluorite_A": {"tetragonal_along_a": 0.309, "polar_along_c": 0.242, "antipolar_along_c": 0.239}, "rms_shift_from_the_pure_phase_A": 0.18}, "r²SCAN": {"a_b_c_A": [5.251, 5.06, 5.112]}, "PBEsol": {"a_b_c_A": [5.231, 5.048, 5.095]}, "LDA": {"a_b_c_A": [5.179, 5.008, 5.051]}, "gap_eV": {"r²SCAN+rVV10": 4.28, "r²SCAN": 4.34, "PBEsol": 3.82, "LDA": 3.83, "HSE06": 5.42}, "lowest_sites_found": [{"what": "anion vacancy", "bonded_sites": ["Hf", "Hf", "Yb"], "nearest_dopant_A": 2.0, "nearest_vacancy_A": 5.8}, {"what": "anion vacancy", "bonded_sites": ["Hf", "Hf", "Hf"], "nearest_dopant_A": 3.4, "nearest_vacancy_A": 5.8}]}, "monoclinic (P2₁/c)": {"search": "PET-MAD relaxed 171 starts, of which 171 kept this phase, and r²SCAN+rVV10 refined 18.", "r²SCAN+rVV10": {"a_b_c_A": [5.304, 5.147, 5.184], "angles_deg": [90.0, 90.0, 99.3], "volume_per_cation_site_A3": 34.92, "by_element": {"Yb": {"coordination": 6.5, "bond_A": 2.229, "bader_charge_e": 2.2}, "Hf": {"coordination": 6.5, "bond_A": 2.119, "bader_charge_e": 2.71}, "O": {"coordination": 3.4, "bond_A": 2.13, "bader_charge_e": -1.37}}}, "r²SCAN": {"a_b_c_A": [5.327, 5.167, 5.189], "angles_deg": [90.0, 90.0, 99.4]}, "PBEsol": {"a_b_c_A": [5.305, 5.15, 5.183], "angles_deg": [90.0, 90.0, 99.6]}, "LDA": {"a_b_c_A": [5.253, 5.103, 5.144], "angles_deg": [90.0, 90.0, 99.6]}, "gap_eV": {"r²SCAN+rVV10": 4.05, "r²SCAN": 4.15, "PBEsol": 3.67, "LDA": 3.6, "HSE06": 5.21}, "last_filled_and_first_empty_levels'_shifts_from_the_polar_phase_eV": {"HSE06": [-0.02, -0.23]}, "lowest_sites_found": [{"what": "anion vacancy", "bonded_sites": ["Hf", "Hf", "Yb"], "nearest_dopant_A": 2.0, "nearest_vacancy_A": 5.6}, {"what": "anion vacancy", "bonded_sites": ["Hf", "Hf", "Hf"], "nearest_dopant_A": 3.6, "nearest_vacancy_A": 5.6}]}, "antipolar orthorhombic (Pbca)": {"search": "PET-MAD relaxed 171 starts, of which 171 kept this phase, and r²SCAN+rVV10 refined 18.", "r²SCAN+rVV10": {"a_b_c_A": [5.235, 5.031, 5.099], "volume_per_cation_site_A3": 33.57, "by_element": {"Yb": {"coordination": 6.7, "bond_A": 2.254, "bader_charge_e": 2.22}, "Hf": {"coordination": 6.6, "bond_A": 2.125, "bader_charge_e": 2.72}, "O": {"coordination": 3.4, "bond_A": 2.135, "bader_charge_e": -1.37}}}, "r²SCAN": {"a_b_c_A": [5.246, 5.046, 5.114]}, "PBEsol": {"a_b_c_A": [5.232, 5.031, 5.097]}, "LDA": {"a_b_c_A": [5.187, 4.988, 5.052]}, "gap_eV": {"r²SCAN+rVV10": 4.33, "r²SCAN": 4.41, "PBEsol": 3.86, "LDA": 3.83, "HSE06": 5.45}, "last_filled_and_first_empty_levels'_shifts_from_the_polar_phase_eV": {"HSE06": [-0.09, -0.06]}, "lowest_sites_found": [{"what": "anion vacancy", "bonded_sites": ["Hf", "Hf", "Yb"], "nearest_dopant_A": 2.0, "nearest_vacancy_A": 5.2}, {"what": "anion vacancy", "bonded_sites": ["Hf", "Hf", "Hf"], "nearest_dopant_A": 3.5, "nearest_vacancy_A": 5.2}]}, "tetragonal (P4₂/nmc)": {"search": "PET-MAD relaxed 171 starts, of which 171 kept this phase, and r²SCAN+rVV10 refined 18.", "r²SCAN+rVV10": {"a_b_c_A": [5.101, 5.093, 5.112], "volume_per_cation_site_A3": 33.2, "by_element": {"Yb": {"coordination": 7.6, "bond_A": 2.292, "bader_charge_e": 2.23}, "Hf": {"coordination": 6.8, "bond_A": 2.137, "bader_charge_e": 2.73}, "O": {"coordination": 3.5, "bond_A": 2.154, "bader_charge_e": -1.38}}, "rms_shift_from_the_pure_phase_A": 0.31, "share_of_Hf_and_Zr_with_eight_bonds_of_those_that_vacancies_allow": 0.48}, "r²SCAN": {"a_b_c_A": [5.123, 5.115, 5.117]}, "PBEsol": {"a_b_c_A": [5.099, 5.09, 5.109]}, "LDA": {"a_b_c_A": [5.051, 5.041, 5.06]}, "gap_eV": {"r²SCAN+rVV10": 4.8, "r²SCAN": 4.76, "PBEsol": 4.24, "LDA": 4.28, "HSE06": 5.96}, "last_filled_and_first_empty_levels'_shifts_from_the_polar_phase_eV": {"HSE06": [-0.11, 0.43]}, "lowest_sites_found": [{"what": "anion vacancy", "bonded_sites": ["Hf", "Hf", "Hf", "Hf"], "nearest_dopant_A": 4.0, "nearest_vacancy_A": 5.7}, {"what": "anion vacancy", "bonded_sites": ["Hf", "Hf", "Hf", "Hf"], "nearest_dopant_A": 4.0, "nearest_vacancy_A": 5.7}]}, "non-polar orthorhombic (Pbcn)": {"search": "PET-MAD relaxed 315 starts, of which 189 kept this phase, and r²SCAN+rVV10 refined 18.", "not_found": "In r²SCAN+rVV10 it relaxed to a structure nearer to the polar phase. It ended 0.14 Å rms from the pure polar phase, with 0 atoms over 0.7 Å from its sites, and 10% of the way to the antipolar phase. That end lies at +20.8 meV per formula unit from the polar phase."}}, "r²SCAN+rVV10_structure_of_the_polar_phase": {"cell_A": [[10.469, 0.0, 0.0], [0.0, 10.097, 0.0], [0.0, 0.0, 10.195]], "fractional_positions": {"Yb": "0.0153 0.0045 0.9994; 0.2368 0.5193 0.2711; 0.5036 0.5138 0.4987; 0.4851 0.7429 0.7502", "Hf": "0.0170 0.0097 0.4941; 0.9853 0.2426 0.2449; 0.9816 0.2418 0.7510; 0.0209 0.5067 0.0038; 0.0080 0.5053 0.5055; 0.9830 0.7416 0.2483; 0.9798 0.7389 0.7509; 0.2353 0.0107 0.2490; 0.2357 0.0075 0.7409; 0.2593 0.2298 0.9822; 0.2652 0.2439 0.4994; 0.2319 0.5082 0.7510; 0.2651 0.7399 0.0002; 0.2413 0.7455 0.5161; 0.5181 0.0068 0.0010; 0.5234 0.0213 0.5187; 0.5035 0.2358 0.2562; 0.4879 0.2481 0.7571; 0.5171 0.5070 0.9923; 0.4905 0.7367 0.2316; 0.7387 0.0043 0.2498; 0.7386 0.0075 0.7532; 0.7678 0.2421 0.0008; 0.7708 0.2446 0.4972; 0.7308 0.5077 0.2487; 0.7320 0.5101 0.7461; 0.7689 0.7358 0.9940; 0.7617 0.7396 0.4966", "O": "0.1412 0.1482 0.1224; 0.1205 0.1508 0.3716; 0.1347 0.1414 0.6186; 0.1232 0.1448 0.8629; 0.0826 0.4025 0.1782; 0.1767 0.4152 0.4543; 0.0627 0.4094 0.6876; 0.1861 0.4059 0.9328; 0.1302 0.6525 0.1274; 0.1044 0.6461 0.3842; 0.1218 0.6407 0.6325; 0.1157 0.6396 0.8777; 0.0710 0.9098 0.1883; 0.1856 0.9133 0.4214; 0.0786 0.8965 0.6615; 0.1878 0.8971 0.9062; 0.3850 0.1388 0.1273; 0.3777 0.0950 0.3802; 0.3885 0.1248 0.6267; 0.3682 0.0965 0.8733; 0.3948 0.3592 0.3720; 0.3196 0.3456 0.6742; 0.4269 0.3382 0.9312; 0.3869 0.5993 0.1269; 0.3674 0.6719 0.3810; 0.3606 0.6112 0.6268; 0.3641 0.6018 0.8799; 0.3240 0.8507 0.1742; 0.3402 0.8716 0.6352; 0.4347 0.8385 0.9421; 0.6409 0.1392 0.1278; 0.6232 0.1417 0.3807; 0.6375 0.1504 0.6257; 0.6157 0.1434 0.8779; 0.5635 0.4022 0.1665; 0.6717 0.3963 0.4142; 0.5664 0.4106 0.6832; 0.6812 0.4036 0.9230; 0.6331 0.6399 0.1186; 0.6152 0.6469 0.3636; 0.6345 0.6440 0.6189; 0.6244 0.6397 0.8745; 0.5663 0.9137 0.1808; 0.6592 0.8996 0.4262; 0.5750 0.9219 0.6820; 0.6827 0.9088 0.9308; 0.8821 0.1086 0.1298; 0.8677 0.1041 0.3762; 0.8876 0.1039 0.6246; 0.8632 0.1126 0.8731; 0.8208 0.3449 0.1765; 0.9318 0.3407 0.4233; 0.8190 0.3434 0.6713; 0.9364 0.3379 0.9323; 0.8835 0.6040 0.1243; 0.8604 0.6029 0.3750; 0.8782 0.6075 0.6248; 0.8692 0.5970 0.8732; 0.8168 0.8391 0.1740; 0.9243 0.8453 0.4240; 0.8190 0.8425 0.6746; 0.9269 0.8331 0.9199"}}, "notes_on_the_results": {"doubts": ["The cell that is listed as tetragonal is so only on average. It has distorted with the cell's own period, and only 48% of the Hf and Zr that could have eight bonds keep them. An undistorted tetragonal phase would lie higher."]}, "run_times": ["one phase's search with PET-MAD, and its r²SCAN+rVV10 relaxations in our DFT code, 2 runs (94 atoms): 1,444 to 1,446 s each on 4 vCPUs (AMD EPYC).", "one phase's search with PET-MAD, and its r²SCAN+rVV10 relaxations in our DFT code, 18 runs (94 atoms): 1,009 to 9,072 s each on 8 vCPUs (AMD EPYC).", "tighter r²SCAN+rVV10 relaxations of the phases in our DFT code, 12 runs (94 atoms): 51 to 697 s each on 8 vCPUs (AMD EPYC, Intel Xeon).", "r²SCAN+rVV10 single points in our DFT code, with a search for lower electronic states and Bader charges (94 atoms): 942 s on 16 vCPUs (AMD EPYC).", "the phases, bands and saddle relaxed again in r²SCAN, in our DFT code, with steps from PET-MAD (94 atoms): 2,186 s on 8 vCPUs (AMD EPYC).", "tighter r²SCAN relaxations of the phases in our DFT code (94 atoms): 637 s on 8 vCPUs (Intel Xeon).", "r²SCAN single points in our DFT code, with a search for lower electronic states (94 atoms): 523 s on 16 vCPUs (AMD EPYC).", "the phases, bands and saddle relaxed again in PBEsol, in our DFT code, with steps from PET-MAD (94 atoms): 1,760 s on 8 vCPUs (AMD EPYC).", "tighter PBEsol relaxations of the phases in our DFT code (94 atoms): 337 s on 8 vCPUs (Intel Xeon).", "PBEsol single points in our DFT code, with a search for lower electronic states (94 atoms): 337 s on 16 vCPUs (AMD EPYC).", "the phases, bands and saddle relaxed again in LDA, in our DFT code, with steps from PET-MAD (94 atoms): 2,127 s on 8 vCPUs (AMD EPYC).", "tighter LDA relaxations of the phases in our DFT code (94 atoms): 137 s on 8 vCPUs (AMD EPYC).", "LDA single points in our DFT code, with a search for lower electronic states (94 atoms): 293 s on 16 vCPUs (AMD EPYC).", "HSE06 single points in our DFT code, with a search for lower electronic states (94 atoms): 82 s on one H200.", "r²SCAN+rVV10 single points in our DFT code, with a search for lower electronic states, 2 runs (94 atoms): 170 to 185 s each on 16 vCPUs (AMD EPYC).", "HSE06 single points in our DFT code, with a search for lower electronic states (94 atoms): 15 s on one H100."]}